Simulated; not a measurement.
{"formula": "Hf3Pt12Zn", "space_group": "P4/mmm", "property": "relaxed structure and formation energy", "method": {"name": "r²SCAN", "program": "our DFT code", "known_error": "On alloys and other crystals with few anions or none in our tests, it missed measured formation enthalpies by 0.05 eV per atom and volumes by 1.5% on average. Its competing phases and elements may have used any of our builds. Put on one zero, their energies agreed within 0.13 meV per atom in nine of ten, but about one magnetic run in fifty ended in another state."}, "notes": ["A learned potential took the relaxation's first steps, and DFT finished it. No distortion of lower symmetry was looked for, except any that an order of spins or orbitals brings, so the crystal may be unstable against one.", "The values with spin–orbit coupling rest on a further run, with no atom moved. All the others leave it out. In our tests on six compounds, our DFT code and VASP differed by 0.01 eV per atom on average in the coupling's effect on the formation energy.", "The hull is built from a list of measured and predicted phases of these elements, in the same method. Most of those were relaxed by a learned potential and then loosely by DFT, which in a few left the potential's cell as it was.", "In our tests the cohesive energies of 22 transition metals missed by 0.4 eV per atom on average, and a compound carries its elements' errors in proportion.", "The states at the Fermi level are averaged over about 0.1 eV.", "A label such as Hf1 counts that element's sites, in the structure's order.", "The formation energy is relative to hcp Hf, fcc Pt and hcp Zn.", "Our list of phases has no other structure of this formula, so none was compared."], "structure": {"cell": {"a": 3.989, "c": 15.84}, "sites": [["Hf", "1a", 0, 0, 0], ["Hf", "2g", 0, 0, 0.2572], ["Pt", "1c", 0.5, 0.5, 0], ["Pt", "1d", 0.5, 0.5, 0.5], ["Pt", "2h", 0.5, 0.5, 0.2522], ["Pt", "4i", 0, 0.5, 0.1265], ["Pt", "4i", 0, 0.5, 0.3786], ["Zn", "1b", 0, 0, 0.5]], "relaxed_in": "r²SCAN", "before_relaxation": {"source": "a calculated one from the Alexandria database", "space_group": "P4/mmm", "cell": {"a": 4.01, "c": 16.011}, "sites": [["Hf", "1a", 0, 0, 0], ["Hf", "2g", 0, 0, 0.257], ["Pt", "1c", 0.5, 0.5, 0], ["Pt", "1d", 0.5, 0.5, 0.5], ["Pt", "2h", 0.5, 0.5, 0.2518], ["Pt", "4i", 0, 0.5, 0.1261], ["Pt", "4i", 0, 0.5, 0.3777], ["Zn", "1b", 0, 0, 0.5]]}}, "values": {"formation_energy_eV_per_atom": -0.978, "energy_above_hull_meV_per_atom": 0, "cohesive_energy_eV_per_atom": 6.52, "band_gap_eV": 0.0, "states_at_fermi_level_per_eV_per_atom": 0.42, "unenhanced_sommerfeld_coefficient_mJ_per_K2_per_mol_of_atoms": 1.0, "density_g_per_cm3": 19.39, "volume_Å3_per_atom": 15.75, "magnetic_order": "none", "formation_energy_with_spin_orbit_eV_per_atom": -0.951, "band_gap_with_spin_orbit_eV": 0.0, "states_at_fermi_level_with_spin_orbit_per_eV_per_atom": 0.45, "dimensions_of_bonding": 3, "is_polar": false, "nearest_neighbours_Å": {"Hf–Pt": 2.77, "Pt–Pt": 2.77, "Pt–Zn": 2.77}, "neighbours": {"Hf1 and Hf2": "12 Pt at 2.77 to 2.87 Å [cuboctahedron]", "Pt1 and Pt3": "4 Hf at 2.82 Å and 8 Pt at 2.82 to 2.83 Å [cuboctahedron]", "Pt2": "8 Pt at 2.77 Å and 4 Zn at 2.82 Å [cuboctahedron]", "Pt4": "8 Pt (6 at 2.82 and 2 at 2.83 Å) and 4 Hf (2 at 2.83 and 2 at 2.87 Å) [cuboctahedron]", "Pt5": "8 Pt (2 at 2.77, 4 at 2.82 and 2 at 2.83 Å), 2 Zn at 2.77 Å and 2 Hf at 2.77 Å [cuboctahedron]", "Zn": "12 Pt (8 at 2.77 and 4 at 2.82 Å) [cuboctahedron]"}, "shortest_distances_of_other_pairs_Å": {"Hf–Zn": 3.85, "Hf–Hf": 3.99, "Zn–Zn": 3.99}, "lowest_mixture_of_other_formulas": [{"formula": "Hf2Pt9Zn", "space_group": "P4/mmm", "share_of_atoms": 0.75, "formation_energy_eV_per_atom": -0.919, "structure_is_from": "Alexandria"}, {"formula": "HfPt3", "space_group": "P6_3/mmc", "share_of_atoms": 0.25, "formation_energy_eV_per_atom": -1.15, "structure_is_from": "the Materials Project"}], "energy_above_that_mixture_meV_per_atom": -2}, "notes_on_the_results": {"notes": ["The relaxed crystal is itself among the listed phases, one from Alexandria.", "No lower state came from starting with parallel or opposed spins."]}, "run_times": {"relaxation_and_ground_state": ["The learned potential PET-MAD, first guess at the structure, which DFT may not use (16 atoms): 10 s on 4 vCPUs (AMD EPYC).", "Our DFT code, r²SCAN single point, 3 runs (16 atoms): from 13 s (32 k-points, spin-polarised) to 20 s (243 k-points, light settings) on 4 vCPUs (Intel Xeon), summing to 47 s.", "Our DFT code, r²SCAN single point, 9 runs: from 9 s (16 atoms, 243 k-points, spin-polarised, light settings) to 26 s (32 atoms, 98 k-points, spin-polarised, light settings) on 16 vCPUs (AMD EPYC), summing to 2.2 min.", "Our DFT code, r²SCAN relaxation, 2 runs (16 atoms): 13 s (196 k-points, 5 steps) and 25 s (864 k-points, 4 steps) on 16 vCPUs (AMD EPYC).", "Our DFT code, r²SCAN single point with band energies (16 atoms, 196 k-points, bands at 111 k-points): 10 s on 16 vCPUs (AMD EPYC).", "Our DFT code, r²SCAN single point with density of states (16 atoms, 98 k-points, 784-point k-mesh for the density of states): 17 s on 16 vCPUs (AMD EPYC).", "Our DFT code, r²SCAN+SOC single point with density of states (16 atoms, 98 k-points, 784-point k-mesh for the density of states): 48 s on 16 vCPUs (AMD EPYC).", "Together these used 69 vCPU-minutes."]}}